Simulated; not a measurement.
{"material": "ZrSe₂ on WS₂", "family": "stacked monolayers of transition-metal dichalcogenides", "design": {"first": "WS2", "second": "ZrSe2"}, "what": "The band offsets of one monolayer on another. The barrier for an electron is the second sheet's conduction edge less the first's, and for a hole the first's valence edge less the second's. Where a sheet's two faces are of different elements, the one named last faces the other sheet. A polar sheet's free structure may be given either way up. No sheet's stability was tested. Structures are Cartesian, in Å.", "method": "Each free sheet is relaxed in r²SCAN+rVV10 within its structure type, after a rough relaxation in PBEsol. Its band edges against the vacuum are HSE06's, with r²SCAN's shift by spin–orbit coupling. A slightly strained common cell, relaxed in r²SCAN+rVV10, adds the dipole that joining makes. It stands for a twisted or incommensurate stack, on which the spacing and binding depend. The sheets' mixing of states and screening of each other are left out, as are excitons, and an alloy is one ordered cell. All is in VASP, without spin polarisation.", "check_against_measurements": {"summary": "Five measured barriers for electrons, all between dichalcogenides of Mo, W or Pt, were missed by 0.07 eV on average, and the difference between two that share a sheet by 0.13 eV, against 0.29 for predicting no change. Three are differences of excitons' energies that neglect their binding, so are probably too small (Baranowski 2017, Catanzaro 2023, Zhao 2024), one is converted from a valence offset (Li 2021, with Goryca 2019's gaps), and the only one from tunnelling spectra was missed by 0.26 eV (Zhang 2025). No polar sheet, no sheet of Zr, Hf or Pd, and no gap or binding energy was checked.", "properties": {"barrier for electrons": {"bar": "missed, with only five measured junctions and four independent changes, where it asks for six of each (their error in a change was 0.13 eV, against 0.29 for predicting none)", "least_change_taken_as_resolved": "0.3 eV"}}, "failed": {"barrier for holes": "an error in a change of 1.12 eV, against a bar of 0.35 and 1.07 for predicting no change, mostly through three doubtful measurements among nine"}}, "caution": "Some of these results are doubtful; see the notes after them.", "first": {"name": "WS2", "formula": "WS2", "structure_type": "trigonal prisms, like MoS₂", "edges_against_the_facing_vacuum_eV": {"r2SCAN": {"valence": -5.894, "conduction": -3.929}, "HSE06": {"valence": -6.093, "conduction": -3.777}, "HSE06_with_spin_orbit_shift": {"valence": -5.878, "conduction": -3.834}}, "edges_in_this_cell's_zone": ["K", "K"], "gap_eV": 2.044, "least_direct_gap_eV": 2.044, "vacuum_rise_from_far_to_facing_side_eV": -0.0, "before_relaxing": {"symbols": ["S", "W", "S"], "cell": [[3.1702, 0.0, 0.0], [-1.5851, 2.745474, 0.0], [0.0, 0.0, 17.166287]], "positions": [[0.0, 1.830316, 7.0], [0.0, 0.0, 8.583144], [0.0, 1.830316, 10.166287]]}, "relaxed": {"symbols": ["S", "W", "S"], "cell": [[3.173337, 0.0, 0.0], [-1.586668, 2.74819, 0.0], [0.0, 0.0, 17.126216]], "positions": [[-0.0, 1.832127, 7.0], [-0.0, 0.0, 8.563108], [-0.0, 1.832127, 10.126216]]}}, "second": {"name": "ZrSe2", "formula": "ZrSe2", "structure_type": "octahedra, like CdI₂", "edges_against_the_facing_vacuum_eV": {"r2SCAN": {"valence": -5.984, "conduction": -5.126}, "HSE06": {"valence": -6.212, "conduction": -4.981}, "HSE06_with_spin_orbit_shift": {"valence": -6.053, "conduction": -4.978}}, "edges_in_this_cell's_zone": ["Γ", "M"], "gap_eV": 1.075, "least_direct_gap_eV": 1.757, "vacuum_rise_from_far_to_facing_side_eV": -0.0, "before_relaxing": {"symbols": ["Se", "Zr", "Se"], "cell": [[3.8896, 0.0, 0.0], [-1.9448, 3.368492, 0.0], [0.0, 0.0, 17.069465]], "positions": [[0.0, 2.245662, 7.0], [0.0, 0.0, 8.534733], [1.9448, 1.122831, 10.069465]]}, "relaxed": {"symbols": ["Se", "Zr", "Se"], "cell": [[3.796468, 0.0, 0.0], [-1.898234, 3.287837, 0.0], [0.0, 0.0, 17.132523]], "positions": [[-0.0, 2.191892, 7.0], [-0.0, 0.0, 8.566262], [1.898234, 1.095946, 10.132523]]}}, "alignment": "type II, with electrons in ZrSe₂ and holes in WS₂, 0.96 eV apart", "barriers_from_first_into_second_eV": {"electron": -1.086, "hole": 0.117}, "stack": {"principal_strains": [[0.0182, 0.0182], [-0.0173, -0.0173]], "spacing_A": 3.397, "rigid_binding_meV_per_A2": 15.78, "rise_of_second_sheet_by_the_dipole_eV": 0.058, "before_relaxing": {"symbols": ["S", "W", "S", "S", "W", "S", "S", "W", "S", "S", "W", "S", "Se", "Zr", "Se", "Se", "Zr", "Se", "Se", "Zr", "Se"], "cell": [[6.462189, 0.0, 0.0], [-3.231095, 5.596419, 0.0], [0.0, 0.0, 23.597739]], "positions": [[-0.0, 1.865473, 7.0], [0.0, 0.0, 8.563108], [-0.0, 1.865473, 10.126216], [-1.615548, 4.663683, 7.0], [-1.615547, 2.79821, 8.563108], [-1.615548, 4.663683, 10.126216], [3.231094, 1.865473, 7.0], [3.231095, 0.0, 8.563108], [3.231094, 1.865473, 10.126216], [1.615547, 4.663683, 7.0], [1.615547, 2.79821, 8.563108], [1.615547, 4.663683, 10.126216], [2.464063, 0.169999, 16.597739], [3.541094, 2.035473, 15.031477], [1.387031, 2.035473, 13.465216], [-0.767032, 2.035472, 16.597739], [0.31, 3.900946, 15.031477], [-1.844063, 3.900946, 13.465216], [2.464063, 3.900945, 16.597739], [0.31, 0.17, 15.031477], [4.618126, 0.17, 13.465216]]}, "relaxed": {"symbols": ["S", "W", "S", "S", "W", "S", "S", "W", "S", "S", "W", "S", "Se", "Zr", "Se", "Se", "Zr", "Se", "Se", "Zr", "Se"], "cell": [[6.462189, 0.0, 0.0], [-3.231095, 5.596419, 0.0], [0.0, 0.0, 23.678268]], "positions": [[-0.002127, 1.865382, 7.00105], [-0.001097, 0.000294, 8.544744], [-0.004298, 1.865593, 10.091559], [-1.615747, 4.665548, 7.0], [-1.616469, 2.799285, 8.545183], [-1.613884, 4.668573, 10.084403], [3.230619, 1.864973, 7.001241], [3.232807, 0.000613, 8.544673], [3.232048, 1.865765, 10.093356], [1.615491, 4.661384, 7.000573], [1.614944, 2.795927, 8.545615], [1.616512, 4.658263, 10.088896], [2.464099, 0.169502, 16.677362], [3.541752, 2.035657, 15.084074], [1.38884, 2.036416, 13.482737], [-0.765196, 2.034853, 16.678268], [0.311255, 3.901241, 15.079771], [-1.845109, 3.896116, 13.49], [2.463652, 3.901373, 16.67759], [0.31105, 0.17148, 15.078107], [4.617421, 0.17406, 13.485528]]}}, "notes_on_the_results": {"warnings": ["One barrier is too near zero for this method to settle the type of alignment."]}, "run_times": ["r²SCAN+rVV10 relaxation of a free sheet in VASP, on 10×10 k-points (3 atoms): 177 s on 16 vCPUs (AMD EPYC).", "r²SCAN and HSE06 bands of a free sheet in VASP, on 18×18 k-points (3 atoms): 328 s on 16 vCPUs (AMD EPYC).", "r²SCAN bands of a free sheet with spin–orbit coupling in VASP, on 36×36 k-points (3 atoms): 400 s on 16 vCPUs (AMD EPYC).", "r²SCAN+rVV10 relaxation of a free sheet in VASP, on 8×8 k-points (3 atoms): 303 s on 16 vCPUs (Intel Xeon).", "r²SCAN and HSE06 bands of a free sheet in VASP, on 12×12 k-points (3 atoms): 206 s on 16 vCPUs (AMD EPYC).", "r²SCAN bands of a free sheet with spin–orbit coupling in VASP, on 24×24 k-points (3 atoms): 168 s on 16 vCPUs (AMD EPYC).", "r²SCAN+rVV10 search for the stack's spacing in VASP, on 4×4 k-points (21 atoms): 778 s on 16 vCPUs (AMD EPYC).", "r²SCAN+rVV10 relaxation of the stack in VASP, on 4×4 k-points (21 atoms): 877 s on 16 vCPUs (AMD EPYC).", "r²SCAN+rVV10 energy and dipole of the stack in VASP, on 4×4 k-points (21 atoms): 314 s on 16 vCPUs (AMD EPYC).", "r²SCAN+rVV10 energy and dipole of the stack's lower sheet in VASP, on 4×4 k-points (12 atoms): 259 s on 16 vCPUs (AMD EPYC).", "r²SCAN+rVV10 energy and dipole of the stack's upper sheet in VASP, on 4×4 k-points (9 atoms): 210 s on 16 vCPUs (AMD EPYC)."]}